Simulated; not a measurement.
{"formula": "BaN2", "space_group": "C2/c", "property": "surface energy and work function", "of": {"face": "(1 1 0)", "terminations": ["Ba, with N at 0.89 Å beneath it as cut", "N, with N at 1.12 Å beneath it as cut"]}, "method": {"name": "r²SCAN on a slab", "program": "dft", "known_error": "In our r²SCAN tests on four faces of Fe and Ni, work functions were 0.25 to 1.0 eV too low, and Fe's mean surface energy matched measurement; other magnets' are untested."}, "notes": ["The slab was started in the crystal's magnetic order, and no other was tried at the face.", "The surface stress is rough: in our test on one face of a metal, it went from 0.8 to 1.9 N/m with the mesh and the thickness.", "The cut breaks 29.9 Ba–N (2.66 to 3.03 Å) bonds per nm², for the two new faces together.", "The slab's two sides differ, so its energy and stress are their means, and any pair of numbers is in the order of the terminations.", "The slab is bare and stoichiometric. A learned potential (PET-OMat) chose its cut and starting positions, from which r²SCAN relaxed it, with its middle held. A reconstruction may have been missed, and no other thickness was tried.", "The remaining notes are on the crystal's structure and ground state.", "r²SCAN makes azides too stable beside N₂. So an azide can seem stable though the real one would release energy by giving off N₂."], "caution": "The crystal's structure or ground state is in some doubt; see the notes after the results.", "structure": {"cell": {"a": 7.162, "b": 4.406, "c": 7.324, "beta": 105.28}, "sites": [["Ba", "4e", 0, 0.1989, 0.25], ["N", "8f", 0.2033, 0.3552, 0.9546]], "relaxed_in": "r²SCAN", "starting_structure": "a measured one from the Crystallography Open Database", "slab": {"atoms": 36, "thickness_A": 11.1, "surface_cell": {"a": 7.58, "b": 8.43, "gamma": 109.7}}}, "values": {"mean_surface_energy_J_per_m2": 0.63, "work_function_eV": [2.33, 2.61], "mean_tensile_surface_stress_averaged_over_directions_N_per_m": -0.1, "outer_atoms_move_out_from_slab_middle_A": [{"Ba": -0.18}, {"N": -0.06}]}, "ground_state": {"method": "r²SCAN", "program": "dft", "energy_above_hull_meV_per_atom": 0, "magnetic_order": "antiferromagnetic"}, "notes_on_the_results": {"notes": ["The remaining notes are on the crystal's structure and ground state.", "An estimate puts this formula's other structure higher. It rests on a stored DFT result in the DFT code's r²SCAN.", "Only some starts reach its moments, and DFT often gives such a metal moments that the real one lacks, so this one's may not be real.", "In its magnetic order, a distortion strains the crystal by up to 0.3%, which is averaged out in the structure that is given."]}, "run_times": {"this_property": ["The learned potential PET-OMat, first guess at the structure, which DFT may not use (12 atoms): 15 s on 4 vCPUs (AMD EPYC).", "The learned potential PET-OMat, screening and relaxations of candidate slabs, 3 runs (at most 96 atoms): from 71 s (1 face) to 5.5 min (14 faces) on 16 vCPUs (AMD EPYC), summing to 8.1 min.", "r²SCAN relaxation in a fixed cell, 4 runs (spin-polarised, cell with vacuum): from 58 s (48 atoms, 25 k-points, 5 steps) to 3.9 min (36 atoms, 25 k-points, 6 steps) on 16 vCPUs (AMD EPYC), summing to 9.2 min.", "r²SCAN single point, 7 runs (spin-polarised): from 33 s (12 atoms, 1,008 k-points) to 4.9 min (36 atoms, 56 k-points, cell with vacuum) on 16 vCPUs (AMD EPYC), summing to 13 min.", "r²SCAN single point with band energies (48 atoms, 49 k-points, bands at 20 k-points, spin-polarised, cell with vacuum): 1.8 min on 16 vCPUs (AMD EPYC).", "Together these used 8.6 vCPU-hours.", "These runs were for 4 cuts of its faces together."]}}